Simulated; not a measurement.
{"formula": "Ca3Cu2Zn3", "space_group": "Cmcm", "property": "plasma frequency and Fermi velocity", "method": {"name": "r²SCAN", "program": "The DFT code and BoltzTraP2 26.3.1", "known_error": "In our tests on 28 metals, its plasma frequencies missed the measured ones by 13% in the median and were mostly too high, most of all in the magnets Fe and FeSn, at 1.7 and 2.6 times the measured."}, "notes": ["BoltzTraP2 interpolated the bands from 1910 irreducible k-points. The sums over the Fermi surface are at 300 K, without spin–orbit coupling. The plasma frequency is Drude's, unscreened. All electrons are taken to have one mean free path λ, which isn't calculated. Correlations that make electrons heavier are left out."], "values": {"plasma_frequency_eV": 3.69, "rms_fermi_velocity_1e5_m_per_s": 4.12, "resistivity_times_mean_free_path_1e-16_ohm_m2": 16.6, "lowest_plasma_frequency_eV": 2.41, "highest_plasma_frequency_eV": 4.3, "resistivity_times_mean_free_path_along_best_axis_1e-16_ohm_m2": 12.4, "resistivity_times_mean_free_path_along_worst_axis_1e-16_ohm_m2": 33.0}, "structure": {"cell": {"a": 4.422, "b": 10.321, "c": 14.747}, "sites": [["Ca", "4c", 0, 0.1149, 0.25], ["Ca", "8f", 0, 0.4091, 0.1064], ["Cu", "8f", 0, 0.2938, 0.5965], ["Zn", "4c", 0, 0.8124, 0.25], ["Zn", "8f", 0, 0.124, 0.0373]], "relaxed_in": "r²SCAN", "starting_structure": "a calculated one from the Alexandria database"}, "ground_state": {"method": "r²SCAN", "program": "dft", "energy_above_hull_meV_per_atom": 10, "magnetic_order": "none"}, "notes_on_the_results": {"notes": ["The plasma frequency is 4.30 eV along a, 4.06 along c and 2.41 along b, with a root mean square of 3.69. On their own k-mesh, these sums have 0.65 states per eV and atom at the Fermi level.", "The resistivity times λ is 12.4 × 10⁻¹⁶ Ω m² along a, 14.4 along c and 33.0 along b, with a harmonic mean of 16.6."]}, "run_times": {"this_property": ["r²SCAN single point with band energies, 10 runs (16 atoms, 180 k-points): from 18 s (bands at 60 k-points) to 64 s (bands at 955 k-points) on 16 vCPUs (AMD EPYC), summing to 7.8 min.", "BoltzTraP2, band interpolation and Boltzmann transport, 5 runs (16 atoms, 9 bands): from 4 s (303 irreducible k-points) to 25 s (1,910 irreducible k-points) on 4 vCPUs (AMD EPYC), summing to 48 s.", "Together these used 2.1 vCPU-hours."]}}